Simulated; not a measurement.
{"formula": "Pd9AuAl2", "space_group": "P4/mmm", "property": "plasma frequency and Fermi velocity", "method": {"name": "r²SCAN", "program": "The DFT code and BoltzTraP2 26.3.1", "known_error": "In our tests on 28 metals, its plasma frequencies missed the measured ones by 13% in the median and were mostly too high, most of all in the magnets Fe and FeSn, at 1.7 and 2.6 times the measured."}, "notes": ["BoltzTraP2 interpolated the bands from 1836 irreducible k-points. The sums over the Fermi surface are at 300 K, without spin–orbit coupling. The plasma frequency is Drude's, unscreened. All electrons are taken to have one mean free path λ, which isn't calculated. Correlations that make electrons heavier are left out."], "structure": {"cell": {"a": 3.939, "c": 11.48}, "sites": [["Pd", "1a", 0, 0, 0], ["Pd", "2e", 0, 0.5, 0.5], ["Pd", "2g", 0, 0, 0.3374], ["Pd", "4i", 0, 0.5, 0.1759], ["Au", "1c", 0.5, 0.5, 0], ["Al", "2h", 0.5, 0.5, 0.3354]], "relaxed_in": "r²SCAN", "starting_structure": "a calculated one from the Alexandria database"}, "values": {"plasma_frequency_eV": 3.91, "rms_fermi_velocity_1e5_m_per_s": 3.37, "resistivity_times_mean_free_path_1e-16_ohm_m2": 13.1, "lowest_plasma_frequency_eV": 3.59, "highest_plasma_frequency_eV": 4.06, "resistivity_times_mean_free_path_along_best_axis_1e-16_ohm_m2": 12.6, "resistivity_times_mean_free_path_along_worst_axis_1e-16_ohm_m2": 14.3}, "ground_state": {"method": "r²SCAN", "program": "dft", "energy_above_hull_meV_per_atom": 35, "magnetic_order": "none"}, "notes_on_the_results": {"notes": ["The plasma frequency is 4.06 eV in the ab plane and 3.59 along c, with a root mean square of 3.91. On their own k-mesh, these sums have 0.76 states per eV and atom at the Fermi level.", "The resistivity times λ is 12.6 × 10⁻¹⁶ Ω m² in the ab plane and 14.3 along c, with a harmonic mean of 13.1."]}, "run_times": {"this_property": ["r²SCAN single point with band energies (12 atoms, 256 k-points, bands at 56 k-points): 17 s on 4 vCPUs (AMD EPYC).", "r²SCAN single point with band energies, 10 runs (12 atoms, 256 k-points): from 9 s (bands at 300 k-points) to 29 s (bands at 320 k-points) on 16 vCPUs (AMD EPYC), summing to 3.0 min.", "BoltzTraP2, band interpolation and Boltzmann transport, 5 runs (12 atoms): from 5 s (12 bands, 56 irreducible k-points) to 27 s (12 bands, 1,836 irreducible k-points) on 4 vCPUs (AMD EPYC), summing to 52 s.", "Together these used 53 vCPU-minutes."]}}